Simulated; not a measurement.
{"formula": "C13H16Cl3NO7", "space_group": "P-1", "property": "relaxed structure and formation energy", "method": {"name": "r²SCAN+rVV10", "program": "dft", "known_error": "On molecular and organic crystals with hydrogen in our tests, none with a Hubbard U, it put 14 formation energies 0.1 eV per atom below their measured enthalpies, and made volumes 5% too small, on average. Its competing phases and elements may have used any of our builds. Put on one zero, their energies agreed within 0.13 meV per atom in nine of ten, but about one magnetic run in fifty ended in another state."}, "notes": ["The hull is built from a list of measured and predicted phases of these elements, in the same method. Most of those were relaxed by a learned potential and then loosely by DFT, which in a few left the potential's cell as it was.", "The formation energy leaves out zero-point energy, which matters with so much hydrogen, and in our tests those of compounds rich in N–H bonds lay 0.06 to 0.19 eV per atom below their measured enthalpies.", "The cohesive energy is relative to free atoms, and not to free molecules.", "An organic compound can lie far above the hull and still keep, since its bonds change only over high barriers.", "The groups are judged by their atoms' distances, and leave out bonds to metals.", "A label such as C1 counts that element's sites, in the structure's order.", "The formation energy is relative to graphite, H₂ molecules, O₂ molecules, N₂ molecules and Cl₂ molecules.", "Our list of phases has no other structure of this formula, so none was compared.", "In a crystal of molecules, the gap in r²SCAN+rVV10 was typically 35 to 45% narrower than by G₀W₀ in our tests."], "values": {"formation_energy_eV_per_atom": -0.452, "energy_above_hull_meV_per_atom": 245, "cohesive_energy_eV_per_atom": 4.61, "band_gap_eV": 4.25, "gap_is_direct": false, "least_direct_gap_eV": 4.26, "density_g_per_cm3": 1.68, "volume_Å3_per_atom": 9.99, "magnetic_order": "none", "covalent_groups_of_non_metals_per_formula_unit": {"C13H16Cl3NO7": 1}, "dimensions_of_bonding": 0, "is_polar": false, "nearest_neighbours_Å": {"H–N": 1.01, "C–H": 1.09, "C–O": 1.21, "C–C": 1.49, "C–Cl": 1.77}, "neighbours": {"C1": "2 O at 1.21 and 1.35 Å (124° apart) and 1 C at 1.49 Å", "C2, C3 and C10": "3 H at 1.09 Å and 1 C at 1.49 Å", "C4": "1 O at 1.22 Å, 1 N at 1.33 Å (O–C–N 127°) and 1 C at 1.56 Å", "C5": "1 H at 1.09 Å, 1 N at 1.45 Å and 2 C at 1.53 Å", "C6 and C13": "2 O at 1.21 to 1.35 Å (122 to 123° apart) and 1 C at 1.49 Å", "C7, C9 and C12": "1 H at 1.09 Å, 1 O at 1.43 to 1.45 Å and 2 C at 1.52 to 1.54 Å", "C8": "1 C at 1.56 Å and 3 Cl (1 at 1.77 and 2 at 1.78 Å)", "C11": "2 H at 1.09 Å (109° apart) and 2 C at 1.53 and 1.54 Å (C–C–C 105°)", "H1, H2, H3, H4, H5, H6, H7, H8, H9, H10, H11, H12, H13, H15 and H16": "1 C at 1.09 Å", "H14": "1 N at 1.01 Å, facing 1 O at 2.10 Å (N–H···O 126°)", "O1, O3, O5 and O6": "1 C at 1.21 to 1.22 Å", "O2, O4 and O7": "2 C at 1.35 to 1.45 Å (115 to 118° apart)", "N": "1 H at 1.01 Å and 2 C at 1.33 and 1.45 Å (C–N–C 121°)", "Cl1, Cl2 and Cl3": "1 C at 1.77 to 1.78 Å"}, "lowest_mixture_of_other_formulas": [{"formula": "(H3O)Cl·2H2O", "space_group": "Cc", "share_of_atoms": 0.412, "formation_energy_eV_per_atom": -1.036, "structure_is_from": "the Materials Project"}, {"formula": "C", "share_of_atoms": 0.3}, {"formula": "NH4Cl", "space_group": "P-43m", "share_of_atoms": 0.15, "formation_energy_eV_per_atom": -0.706, "structure_is_from": "the Materials Project"}, {"formula": "CO2", "space_group": "Pa-3", "share_of_atoms": 0.075, "formation_energy_eV_per_atom": -1.384, "structure_is_from": "the Materials Project"}, {"formula": "(H3O)Cl", "space_group": "R3m", "share_of_atoms": 0.062, "formation_energy_eV_per_atom": -0.969, "structure_is_from": "the Materials Project"}], "energy_above_that_mixture_meV_per_atom": 245}, "structure": {"cell": {"a": 9.448, "b": 9.929, "c": 10.587, "alpha": 71.07, "beta": 65.7, "gamma": 63.75}, "sites": [["C", "2i", 0.0171, 0.1728, 0.4862], ["C", "2i", 0.1389, 0.8868, 0.1184], ["C", "2i", 0.1661, 0.7509, 0.4527], ["C", "2i", 0.1711, 0.3147, 0.8604], ["C", "2i", 0.2232, 0.3272, 0.0616], ["C", "2i", 0.2526, 0.944, 0.132], ["C", "2i", 0.2524, 0.1958, 0.2876], ["C", "2i", 0.2532, 0.2822, 0.7063], ["C", "2i", 0.2745, 0.1666, 0.147], ["C", "2i", 0.2707, 0.7179, 0.7631], ["C", "2i", 0.3113, 0.4034, 0.0938], ["C", "2i", 0.3174, 0.3266, 0.2444], ["C", "2i", 0.4475, 0.6402, 0.7615], ["H", "2i", 0.0167, 0.9217, 0.1971], ["H", "2i", 0.1237, 0.9377, 0.0143], ["H", "2i", 0.0882, 0.382, 0.1006], ["H", "2i", 0.1927, 0.7634, 0.1273], ["H", "2i", 0.1922, 0.7012, 0.3638], ["H", "2i", 0.2189, 0.6602, 0.5293], ["H", "2i", 0.2241, 0.8361, 0.4142], ["H", "2i", 0.1916, 0.751, 0.8659], ["H", "2i", 0.2474, 0.5263, 0.0838], ["H", "2i", 0.2434, 0.4053, 0.3188], ["H", "2i", 0.2301, 0.6391, 0.7481], ["H", "2i", 0.254, 0.8209, 0.6834], ["H", "2i", 0.3141, 0.0968, 0.3542], ["H", "2i", 0.3894, 0.3164, 0.8544], ["H", "2i", 0.4054, 0.1026, 0.0983], ["H", "2i", 0.4382, 0.379, 0.0211], ["O", "2i", 0.0286, 0.3189, 0.9224], ["O", "2i", 0.0772, 0.2544, 0.3606], ["O", "2i", 0.103, 0.0557, 0.5408], ["O", "2i", 0.1741, 0.0885, 0.156], ["O", "2i", 0.3985, 0.8732, 0.1202], ["O", "2i", 0.4747, 0.4959, 0.2287], ["O", "2i", 0.4859, 0.2593, 0.2494], ["N", "2i", 0.2696, 0.3286, 0.9128], ["Cl", "2i", 0.0991, 0.3709, 0.6208], ["Cl", "2i", 0.328, 0.0803, 0.7213], ["Cl", "2i", 0.4221, 0.3469, 0.6043]], "relaxed_in": "r²SCAN+rVV10", "before_relaxation": {"source": "a measured one from the Crystallography Open Database", "space_group": "P-1", "cell": {"a": 9.778, "b": 10.263, "c": 10.938, "alpha": 74.14, "beta": 64.99, "gamma": 64.05}, "sites": [["C", "2i", 0.0237, 0.1815, 0.4699], ["C", "2i", 0.127, 0.8961, 0.1325], ["C", "2i", 0.1557, 0.7438, 0.4682], ["C", "2i", 0.1779, 0.3126, 0.8615], ["C", "2i", 0.2267, 0.3168, 0.0606], ["C", "2i", 0.2438, 0.9509, 0.1367], ["C", "2i", 0.2541, 0.2002, 0.276], ["C", "2i", 0.2594, 0.2798, 0.7103], ["C", "2i", 0.2758, 0.1664, 0.14], ["C", "2i", 0.2856, 0.7169, 0.7734], ["C", "2i", 0.309, 0.3943, 0.093], ["C", "2i", 0.3156, 0.3254, 0.2357], ["C", "2i", 0.4561, 0.6419, 0.7694], ["H", "2i", 0.0296, 0.9212, 0.2107], ["H", "2i", 0.101, 0.9398, 0.0517], ["H", "2i", 0.1086, 0.3666, 0.0978], ["H", "2i", 0.1756, 0.7921, 0.1325], ["H", "2i", 0.1796, 0.6921, 0.3961], ["H", "2i", 0.1969, 0.6762, 0.536], ["H", "2i", 0.2058, 0.8149, 0.4327], ["H", "2i", 0.2164, 0.7509, 0.8608], ["H", "2i", 0.2464, 0.4982, 0.0926], ["H", "2i", 0.2469, 0.398, 0.3008], ["H", "2i", 0.2518, 0.65, 0.7577], ["H", "2i", 0.2785, 0.7983, 0.7044], ["H", "2i", 0.3139, 0.1157, 0.3259], ["H", "2i", 0.367, 0.294, 0.869], ["H", "2i", 0.3901, 0.1089, 0.0937], ["H", "2i", 0.4175, 0.3789, 0.0268], ["O", "2i", 0.035, 0.3327, 0.9187], ["O", "2i", 0.0827, 0.2586, 0.3525], ["O", "2i", 0.108, 0.0709, 0.5156], ["O", "2i", 0.1749, 0.0931, 0.1505], ["O", "2i", 0.3807, 0.8803, 0.1302], ["O", "2i", 0.4677, 0.4877, 0.2274], ["O", "2i", 0.4805, 0.2625, 0.2347], ["N", "2i", 0.2767, 0.3111, 0.9161], ["Cl", "2i", 0.1134, 0.3646, 0.6301], ["Cl", "2i", 0.3317, 0.0877, 0.7135], ["Cl", "2i", 0.4228, 0.3406, 0.6163]]}}, "measured": ["Measured at 296 K: a = 9.778 Å, b = 10.263 Å, c = 10.938 Å, α = 74.14°, β = 64.99° and γ = 64.05° (Journal of Organic Chemistry, 2002; COD 4022257). The relaxed volume is 10.1% smaller. In the measured cell, the relaxed fractional coordinates put every atom but H within 0.28 Å of its measured place, and every H within 0.38 Å. A measured place of H is often rough, above all where it was found with X-rays, which hardly see H and put it too near the atom that it is bonded to."], "notes_on_the_results": {"notes": ["DFT reaches this structure both by itself and after a learned potential has taken the relaxation's first steps. No distortion of lower symmetry was looked for, except any that an order of spins or orbitals brings, so the crystal may be unstable against one.", "Its volume ends 10% smaller than in the measured structure from which it began. The calculation leaves out thermal and zero-point expansion.", "The strongest bonds, judged by their lengths, form separate C₁₃H₁₆O₇NCl₃ groups, and the shortest contact between those is H–O at 2.10 Å. Between atoms other than H it is O–N at 2.82 Å.", "No moments survive from a start with parallel spins.", "The band gap is indirect, from the zone-boundary point k = (0.5, 0.5, 0) to the zone-boundary point k = (0, 0.5, 0). The least direct gap lies at the zone-boundary point k = (0, 0.5, 0.5). Here k is in the reciprocal axes of the conventional cell."]}, "run_times": {"relaxation_and_ground_state": ["The learned potential PET-MAD, first guess at the structure, which DFT may not use (80 atoms): 46 s on 4 vCPUs (AMD EPYC).", "r²SCAN+rVV10 single point, 2 runs (80 atoms, 12 k-points, spin-polarised): 15 to 19 s each on 16 vCPUs.", "r²SCAN+rVV10 relaxation, 5 runs (80 atoms): from 8 s (12 k-points, 2 steps) to 39 s (12 k-points, 9 steps) on 16 vCPUs, summing to 2.1 min.", "r²SCAN+rVV10 single point with band energies, 2 runs (80 atoms, 12 k-points): 12 s (bands at 37 k-points) and 22 s (bands at 69 k-points) on 16 vCPUs (AMD EPYC).", "Together these used 56 vCPU-minutes."]}}